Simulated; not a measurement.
{"formula": "Cu5Au4Zn", "space_group": "C2/m", "property": "electric field gradients and quadrupole couplings", "method": {"name": "r²SCAN", "program": "dft", "known_error": "These runs use's own PAW data, which differ from the ground state's."}, "notes": ["The gradients are for atoms at rest. Vzz is the tensor's principal value of largest size. A coupling is the size of eQVzz/h, for the isotope's tabulated quadrupole moment Q (Stone, IAEA, INDC(NDS)-0833, 2021). A site's number counts its element's sites in the structure's order.", "Spin–orbit coupling is left out, which can move the gradients at and beside Au. In our tests it moved some heavy elements' by next to nothing, and Bi's in Bi₂Se₃ by over half."], "caution": "Some of these results are doubtful; see the notes after them.", "structure": {"cell": {"a": 13.887, "b": 3.919, "c": 5.38, "beta": 104.32}, "sites": [["Cu", "2a", 0, 0, 0], ["Cu", "4i", 0.1967, 0, 0.1047], ["Cu", "4i", 0.4, 0, 0.6962], ["Au", "4i", 0.1999, 0, 0.6074], ["Au", "4i", 0.4051, 0, 0.1838], ["Zn", "2c", 0, 0, 0.5]], "relaxed_in": "r²SCAN", "starting_structure": "a calculated one from the Alexandria database"}, "values": {"sites": {"Cu1": {"Vzz_1e21_V_per_m2": 2.72, "asymmetry": 0.51, "isotope": "63Cu", "quadrupole_coupling_size_MHz": 14.5, "highest_NQR_line_MHz": 7.54}, "Cu2": {"Vzz_1e21_V_per_m2": -0.96, "asymmetry": 0.93, "isotope": "63Cu", "quadrupole_coupling_size_MHz": 5.09, "highest_NQR_line_MHz": 2.88}, "Cu3": {"Vzz_1e21_V_per_m2": -1.61, "asymmetry": 0.75, "isotope": "63Cu", "quadrupole_coupling_size_MHz": 8.54, "highest_NQR_line_MHz": 4.65}, "Au1": {"Vzz_1e21_V_per_m2": 5.53, "asymmetry": 0.19, "Vzz_axis": "at 47° to its shortest bond (to Cu)", "isotope": "197Au", "quadrupole_coupling_size_MHz": 73.1, "highest_NQR_line_MHz": 36.8}, "Au2": {"Vzz_1e21_V_per_m2": 4.4, "asymmetry": 0.79, "Vzz_axis": "at 48° to its shortest bond (to Cu)", "isotope": "197Au", "quadrupole_coupling_size_MHz": 58.2, "highest_NQR_line_MHz": 32.0}, "Zn": {"Vzz_1e21_V_per_m2": 1.78, "asymmetry": 0.74, "isotope": "67Zn", "quadrupole_coupling_size_MHz": 5.25, "highest_NQR_line_MHz": 1.45}}}, "ground_state": {"method": "r²SCAN", "program": "dft", "energy_above_hull_meV_per_atom": 11, "magnetic_order": "none"}, "notes_on_the_results": {"notes": ["By Löwdin's projections in the DFT code, Au1's d orbitals hold 9.76 electrons, and dxy + dx²−y² − (dxz + dyz)/2 − dz² is −0.01, with z along the axis of Vzz; Au2's d orbitals hold 9.75 electrons, and dxy + dx²−y² − (dxz + dyz)/2 − dz² is −0.01, with z along the axis of Vzz. These counts move charge from anions to cations, so they compare only between sites with like neighbours, and to about 0.03 electron. A positive imbalance makes Vzz more positive, but uneven p orbitals, which aren't counted, often outweigh it.", "The gradient at Au1 and Au2 is less sure than the known error says. Those of linear gold(I) were 11 to 38% too small, and those of square-planar gold(III) up to 1.9 mm/s off, most of all where the measured one is near zero.", "At Cu1, Cu2, Cu3 and Zn, a coarser mesh of k-points may change the gradient by up to a quarter, or by 0.04 × 10²¹ V/m² where it is small.", "Where the asymmetry is near 1, Vzz's sign and axis say little."]}, "run_times": {"this_property": ["r²SCAN single point with electric field gradients (10 atoms, 3,240 k-points): 53 s on 16 vCPUs (Intel Xeon).", "r²SCAN single point with electric field gradients on a coarser k-mesh as a check (10 atoms, 1,440 k-points): 49 s on 16 vCPUs (Intel Xeon).", "r²SCAN single point (10 atoms, 675 k-points): 27 s on 16 vCPUs (AMD EPYC).", "Together these used 34 vCPU-minutes."]}}